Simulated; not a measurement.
{"formula": "BaMg2Se3", "space_group": "Immm", "property": "Seebeck coefficient against doping and temperature", "of": {"carriers": "holes"}, "method": {"name": "Boltzmann equation at a constant relaxation time, on r²SCAN's bands with spin–orbit coupling and without rVV10", "program": "The DFT code and BoltzTraP2 26.3.1", "known_error": "In our only tests with gaps over 1 eV in r²SCAN, on three oxides and TiCoSb, whose gaps reach 2.2 eV, it fell short of all 14 measured coefficients, typically by a third."}, "notes": ["BoltzTraP2 interpolated the bands from 166 k-points that symmetry leaves distinct, and misses further points near the edges by about 1 meV.", "Each mass is that of one parabolic band with as many holes and the same conductivity or Seebeck coefficient.", "The values without an axis are for grains of all orientations side by side.", "While one sign of carrier conducts, the coefficient depends on how the relaxation time changes with energy, and not on its length. The second set of values has scattering in proportion to the density of states, which in doped crystals missed measurements by more, nearly always falling short, and sometimes had the wrong sign.", "Doping only moves the Fermi level in the static crystal's bands, which is crude at 10²¹ per cm³. Phonon drag and polarons are left out, and whether the crystal can be so doped or so heated isn't calculated.", "The remaining notes are on the crystal's structure and ground state.", "The gap in r²SCAN+rVV10 is typically 20 to 30% too narrow, by our tests."], "structure": {"cell": {"a": 4.222, "b": 5.46, "c": 13.593}, "sites": [["Ba", "2a", 0, 0, 0], ["Mg", "4i", 0, 0, 0.31], ["Se", "2c", 0.5, 0.5, 0], ["Se", "4j", 0.5, 0, 0.1963]], "relaxed_in": "r²SCAN+rVV10", "starting_structure": "a calculated one from the Alexandria database"}, "values": {"net_doping_per_cm3": [1e+18, 1e+19, 1e+20, 1e+21], "seebeck_coefficient_microvolt_per_K": {"300 K": [410, 220, 77, 71], "600 K": [518, 323, 158, 120], "900 K": [623, 427, 252, 160]}, "seebeck_coefficient_with_scattering_by_density_of_states_microvolt_per_K": {"300 K": [351, 165, 32, -49], "600 K": [443, 248, 77, -34], "900 K": [512, 315, 131, -3]}, "seebeck_coefficient_by_axis_microvolt_per_K": {"a": {"300 K": [416, 226, 86, 93], "600 K": [541, 347, 189, 145], "900 K": [666, 470, 296, 184]}, "b": {"300 K": [407, 217, 72, 67], "600 K": [509, 314, 147, 114], "900 K": [609, 414, 239, 157]}, "c": {"300 K": [415, 225, 83, 57], "600 K": [525, 330, 162, 104], "900 K": [622, 426, 247, 143]}}, "conductivity_over_relaxation_time_1e18_per_ohm_m_s": {"300 K": [0.058, 0.56, 4.6, 25], "600 K": [0.047, 0.46, 4.0, 23], "900 K": [0.035, 0.35, 3.1, 21]}, "conductivity_over_relaxation_time_by_axis_1e18_per_ohm_m_s": {"a": {"300 K": [0.025, 0.25, 2.2, 20], "600 K": [0.023, 0.22, 2.1, 18], "900 K": [0.02, 0.2, 1.9, 16]}, "b": {"300 K": [0.1, 1.0, 7.8, 34], "600 K": [0.081, 0.8, 6.6, 33], "900 K": [0.057, 0.56, 5.0, 30]}, "c": {"300 K": [0.044, 0.43, 3.8, 20], "600 K": [0.038, 0.37, 3.3, 19], "900 K": [0.028, 0.28, 2.6, 16]}}, "fermi_level_below_the_valence_band_top_eV": {"300 K": [-0.06, 0.01, 0.13, 0.36], "600 K": [-0.18, -0.06, 0.09, 0.32], "900 K": [-0.35, -0.17, 0.03, 0.27]}, "conductivity_mass_in_electron_masses": {"300 K": [0.49, 0.5, 0.61, 1.1], "600 K": [0.6, 0.61, 0.71, 1.2], "900 K": [0.8, 0.81, 0.9, 1.4]}, "seebeck_mass_in_electron_masses": {"300 K": [0.52, 0.53, 0.57, 2.4], "600 K": [0.61, 0.61, 0.71, 2.2], "900 K": [0.91, 0.93, 1.1, 2.2]}, "highest_power_factor_over_relaxation_time_1e10_W_per_m_K2_s": {"300 K": 12, "600 K": 33, "900 K": 54}, "doping_at_that_power_factor_per_cm3": {"300 K": 1e+21, "600 K": 1e+21, "900 K": 1e+21}, "seebeck_coefficient_at_that_power_factor_microvolt_per_K": {"300 K": 71, "600 K": 120, "900 K": 160}, "with_a_coefficient_of_at_least_100_microvolt_per_K": {"highest_power_factor_over_relaxation_time_1e10_W_per_m_K2_s": {"300 K": 3.2}, "doping_at_that_power_factor_per_cm3": {"300 K": 3e+19}, "seebeck_coefficient_at_that_power_factor_microvolt_per_K": {"300 K": 138}}, "gap_of_these_bands_eV": 1.98}, "ground_state": {"method": "r²SCAN+rVV10", "program": "dft", "energy_above_hull_meV_per_atom": 34, "magnetic_order": "none"}, "notes_on_the_results": {"notes": ["The bands have a gap of 1.98 eV, against a gap of 2.02 eV without spin–orbit coupling.", "Within 0.3 eV of their top, the valence bands have maxima at Γ (one valley).", "The highest power factor is sought among the dopings of 10¹⁷ to 10²¹ per cm³ that give the coefficient the carriers' own sign, and leave the Fermi level within 0.5 eV of the gap. At 300, 600 and 900 K it is still rising at one of those limits. At 300 K its coefficient is under 100 μV/K in size, so the carriers' own conduction of heat would leave a poor thermoelectric."]}, "run_times": {"this_property": ["r²SCAN single point, 2 runs (6 atoms): 9 s (72 k-points) and 12 s (240 k-points) on 4 vCPUs (AMD EPYC).", "r²SCAN single point with band energies, 2 runs (6 atoms, 72 k-points): 6 s (bands at 8 k-points) and 18 s (bands at 78 k-points) on 4 vCPUs (AMD EPYC).", "r²SCAN+SOC single point with band energies, 3 runs (6 atoms, 72 k-points): from 10 s (bands at 48 k-points) to 17 s (bands at 100 k-points) on 16 vCPUs (AMD EPYC), summing to 37 s.", "BoltzTraP2, band interpolation and Boltzmann transport (6 atoms, 6 bands, 166 irreducible k-points): 5 s on 4 vCPUs (AMD EPYC).", "BoltzTraP2, band interpolation and search for valleys (6 atoms, 6 bands, 166 irreducible k-points): 3 s on 4 vCPUs (AMD EPYC).", "Together these used 13 vCPU-minutes."]}}